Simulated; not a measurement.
{"formula": "SrNpIrO6", "space_group": "P-31c", "property": "orbital make-up of the electronic states", "method": {"name": "r²SCAN+U (U = 1 eV on Np), with Löwdin's projections of the states", "program": "dft", "known_error": "We haven't tested it with a U on an f shell, and without a U another choice of orbitals often changes a share by 10 to 60% of itself, and typically moves a centre by 0.1 eV, or by 0.3 for an early metal's d and 0.7 for a metal's p."}, "notes": ["The DFT code projects the states on free atoms' orbitals, made orthogonal by Löwdin's method, and our own script averages over energy, so counts and shares are approximate.", "A shell's centre is the mean energy of the middle 80% of its filled states, over all its element's atoms, and its marks are the means around their 10% and 90% points. Its count includes its share of the bonds, so a formally empty shell has one too.", "What a shell has below the lowest energy that is counted, as in the 2s bands of N, O and F, is left out, so its count can be short.", "Energies are from the valence-band top, and states are counted down to −12 eV. A shell may have gaps between its marks, so its centre is a mean and needn't be a level. Weight in a distant band can pull a mark far out, and the centre too.", "The U lowers the filled states of the shell that it acts on and raises the empty ones, so these figures depend on its size.", "In reality the 5f states of Np are much changed by spin–orbit coupling and by correlation, which are left out, so their figures are only a rough guide.", "The shares of the highest filled and the lowest empty state are means over any states that are degenerate with them. Those within 0.3 eV can differ, since a flatter band nearby can outweigh that state.", "The rest of the states lies in shells that aren't named, such as most elements' outer s, or in no orbital, as between the atoms. Most metals' empty p shells aren't projected on, so their neighbours' counts and shares take in part of that weight.", "The empty d shell of Sr is projected on for the shares, and not for the counts.", "The d shells of Sr and Np are wide enough to take in part of the neighbours' states, so their weight in the filled states can be too high.", "These states are calculated without spin–orbit coupling, which would split Ir 5d.", "The remaining notes are on the crystal's structure and ground state.", "The ground state's moments on neptunium are the spins alone, without the orbital moments that spin–orbit coupling brings. The real moments on neptunium, and their order, may be quite different, or they may vanish.", "The magnetic orders were compared without spin–orbit coupling, which is strong on Ir, and can change which is lowest.", "r²SCAN+U can choose the wrong magnetic order, or give one to a crystal that really has none."], "caution": "The crystal's structure or ground state is in some doubt; see the notes after the results.", "values": {"filled_shells": {"Np 6d": {"electrons_per_atom": 1.6, "centre_eV": -4.82, "lower_mark_eV": -6.4, "upper_mark_eV": -2.4}, "Np 5f": {"electrons_per_atom": 3.6, "centre_eV": -2.31, "lower_mark_eV": -4.4, "upper_mark_eV": -0.7}, "Ir 5d": {"electrons_per_atom": 6.6, "centre_eV": -3.67, "lower_mark_eV": -6.3, "upper_mark_eV": -0.3}, "O 2p": {"electrons_per_atom": 4.7, "centre_eV": -3.7, "lower_mark_eV": -6.0, "upper_mark_eV": -1.6}}, "shares_within_0.3_eV_of_the_valence_band_top_percent": {"Ir 5d": 48, "O 2p": 38, "Np 5f": 9, "Sr 4d": 1, "Np 6d": 1, "the rest": 2}, "shares_within_0.3_eV_of_the_conduction_band_bottom_percent": {"Ir 5d": 53, "O 2p": 34, "Np 5f": 10, "Sr 4d": 2, "Np 6d": 1, "the rest": 2}, "shares_of_the_highest_filled_state_percent": {"O 2p": 46, "Ir 5d": 39, "Np 5f": 12, "Np 6d": 1, "the rest": 2}, "shares_of_the_lowest_empty_state_percent": {"Ir 5d": 55, "O 2p": 30, "Np 5f": 9, "Sr 4d": 2, "Np 6d": 2, "the rest": 2}}, "structure": {"cell": {"a": 5.308, "c": 11.073}, "sites": [["Sr", "2b", 0, 0, 0], ["Np", "2c", "1/3", "2/3", 0.25], ["Ir", "2d", "2/3", "1/3", 0.25], ["O", "12i", 0.0129, 0.3656, 0.6479]], "relaxed_in": "r²SCAN+U (U = 1 eV on Np)", "starting_structure": "a calculated one from the Alexandria database"}, "ground_state": {"method": "r²SCAN+U", "program": "dft", "energy_above_hull_meV_per_atom": 110, "magnetic_order": "antiferromagnetic"}, "notes_on_the_results": {"notes": ["The remaining notes are on the crystal's structure and ground state.", "In its magnetic order, a distortion strains the crystal by up to 1.0% and shifts atoms by up to 0.05 Å, which is averaged out in the structure that is given.", "The electrons with a U may settle in several states, and this is the lowest that a search found in this cell.", "The ground state's band edges weren't searched for again with spin–orbit coupling, so its gap with that may be too wide.", "The crystal has moments on Ir, which has no U, and in our tests on such compounds the gap in r²SCAN+U was typically a third of HSE06's."]}, "run_times": {"this_property": ["r²SCAN+U single point with density of states, 2 runs (36 atoms, 72 k-points, 330-point k-mesh for the density of states, spin-polarised): 3.6 to 4.6 min each on 16 vCPUs (Intel Xeon).", "Of these, the runs added for the analysis of the shells (methods run: r²SCAN+U) used 57 vCPU-minutes.", "Of these, the runs added for the analysis of the band edges (methods run: r²SCAN+U) used 73 vCPU-minutes.", "A calculation may also rest on runs that weren't added for it."]}}